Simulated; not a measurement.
{"formula": "AgGeTaO5", "space_group": "C2/c", "property": "surface energy and band edges", "of": {"face": "(1 1 0)", "termination": "O, with AgGe at 1.60 Å beneath it as cut"}, "method": {"name": "r²SCAN on a slab", "program": "dft"}, "notes": ["The cut isn't flat, but goes round some atoms.", "The cut breaks 14.7 Ag–O (2.54 to 2.55 Å) and 4.9 Ta–O (1.98 Å) bonds per nm², for the two new faces together.", "The slab is bare and stoichiometric. A learned potential (PET-OMat) chose its cut and starting positions, from which r²SCAN relaxed it, with its middle held.", "The values leave out spin–orbit coupling.", "The remaining notes are on the crystal's structure and ground state.", "r²SCAN puts Cu's and Ag's filled d levels too high, so such a compound's gap is typically 0.8 to 1.5 eV too narrow, and can close."], "caution": "Some of these results are doubtful; see the notes after them.", "structure": {"cell": {"a": 6.909, "b": 9.01, "c": 7.466, "beta": 115.14}, "sites": [["Ag", "4e", 0, 0.3285, 0.25], ["Ge", "4e", 0, 0.6841, 0.25], ["Ta", "4a", 0, 0, 0], ["O", "4e", 0, 0.0629, 0.25], ["O", "8f", 0.0953, 0.2036, 0.6129], ["O", "8f", 0.199, 0.4345, 0.9091]], "relaxed_in": "r²SCAN", "starting_structure": "a calculated one from the Open Quantum Materials Database", "slab": {"atoms": 64, "thickness_A": 20.6, "surface_cell": {"a": 5.68, "b": 7.47, "gamma": 105.0}}}, "values": {"surface_energy_J_per_m2": null, "ionisation_energy_eV": null, "electron_affinity_eV": null}, "ground_state": {"method": "r²SCAN", "program": "dft", "energy_above_hull_meV_per_atom": 9, "magnetic_order": "none"}, "notes_on_the_results": {"notes": ["More than 3.5 Å below the face, neighbouring atoms move 0.5 Å against each other as the slab relaxes, so it may no longer be a piece of this crystal. So its figures are unreliable, and none is given as a value."], "on_the_method": {"known_error": "None applies, since it gives no value."}}, "run_times": {"this_property": ["The learned potential PET-OMat, first guess at the structure, which DFT may not use (16 atoms): 11 s on 4 vCPUs (AMD EPYC).", "The learned potential PET-OMat, screening and relaxations of candidate slabs, 3 runs (at most 128 atoms): from 3.6 min (1 face) to 19 min (15 faces) on 16 vCPUs (AMD EPYC), summing to 28 min.", "r²SCAN relaxation in a fixed cell, 8 runs (cell with vacuum): from 26 s (48 atoms, 9 k-points, 8 steps) to 3.6 min (96 atoms, 20 k-points, 5 steps) on 16 vCPUs (AMD EPYC), summing to 10 min.", "r²SCAN single point, 16 runs: from 8 s (32 atoms, 30 k-points) to 5.6 min (128 atoms, 35 k-points, cell with vacuum) on 16 vCPUs (AMD EPYC), summing to 19 min.", "r²SCAN single point, 3 runs: from 14 s (16 atoms, 60 k-points) to 21 s (32 atoms, 36 k-points) on 4 vCPUs (AMD EPYC), summing to 50 s.", "r²SCAN single point with band energies, 3 runs (cell with vacuum): from 53 s to 2.1 min (both of those: 64 atoms, 12 k-points, bands at 29 k-points) on 16 vCPUs, summing to 4.8 min.", "r²SCAN single point with band energies, 2 runs (16 atoms, 45 k-points, bands at 1 k-point): 9 to 11 s each on 4 vCPUs (AMD EPYC).", "HSE06 single point with band energies (16 atoms, 45 k-points, bands at 2 k-points): 15 s on 16 vCPUs (AMD EPYC).", "HSE06 single point, 2 runs (cell with vacuum): 67 s (48 atoms, 6 k-points) and 78 s (64 atoms, 4 k-points) on 16 vCPUs (AMD EPYC).", "Together these used 17 vCPU-hours.", "These runs were for 5 cuts of its faces together."]}}